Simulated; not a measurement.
{"formula": "Ca2HfO4", "space_group": "Pbca", "property": "effective masses", "method": {"name": "r²SCAN without spin–orbit coupling or phonons, as the bare bands' conductivity masses, averaged over each edge's carriers at 300 K", "program": "The DFT code and BoltzTraP2 26.3.1", "known_error": "We have no test on bands as narrow as its holes', whose masses depend strongly on the functional, and whose real carriers often hop as small polarons, while in our tests the electrons' masses of 12 semiconductors were 8% off HSE06's."}, "notes": ["A carrier's mass is the harmonic mean over directions.", "The distance to the next band is the least at one k-point, among the states within 0.1 eV of the edge.", "Coordinates of k are in the reciprocal axes of the conventional cell.", "The remaining notes are on the crystal's structure and ground state.", "The gap in r²SCAN is typically 20 to 30% too narrow, by our tests."], "caution": "The crystal's structure or ground state is in some doubt; see the notes after the results.", "values": {"electron_mass_mₑ": 0.96, "electron_masses_by_direction_mₑ": {"along b": 0.61, "along a": 1.2, "along c": 1.5}, "electron_density_of_states_mass_mₑ": 0.99, "effective_density_of_conduction_states_at_300_K_per_cm3": 2.5e+19, "conduction_bottom_at": "Γ", "distance_to_the_next_conduction_band_eV": 0.13, "hole_mass_mₑ": 6.5, "hole_masses_by_direction_mₑ": {"along a": 4.6, "along b": 8.2, "along c": 8.3}, "hole_density_of_states_mass_mₑ": 18, "effective_density_of_valence_states_at_300_K_per_cm3": 1.9e+21, "valence_top_at": "near k = (0.36, 0.04, 0.28)", "distance_to_the_next_valence_band_eV": 0.0}, "structure": {"cell": {"a": 5.639, "b": 5.766, "c": 11.841}, "sites": [["Ca", "8c", 0.0107, 0.0551, 0.3452], ["Hf", "4a", 0, 0, 0], ["O", "8c", 0.0955, 0.0416, 0.8321], ["O", "8c", 0.1971, 0.1989, 0.5337]], "relaxed_in": "r²SCAN", "starting_structure": "a calculated one from the Alexandria database"}, "ground_state": {"method": "r²SCAN", "program": "dft", "energy_above_hull_meV_per_atom": 37, "magnetic_order": "none"}, "notes_on_the_results": {"notes": ["The remaining notes are on the crystal's structure and ground state.", "Another structure of this formula, one from the Materials Project in space group Pbam, lies 34 meV per atom below the crystal."]}, "run_times": {"this_property": ["r²SCAN single point with band energies, 6 runs (28 atoms, 24 k-points): from 16 s (bands at 36 k-points) to 70 s (bands at 320 k-points) on 16 vCPUs (AMD EPYC), summing to 4.5 min.", "r²SCAN single point with band energies (28 atoms, 24 k-points, bands at 1 k-point): 24 s on 4 vCPUs (AMD EPYC).", "BoltzTraP2, band interpolation and Boltzmann transport (28 atoms, 15 bands, 557 irreducible k-points): 16 s on 4 vCPUs (Intel Xeon).", "Together these used 74 vCPU-minutes."]}}